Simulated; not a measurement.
{"formula": "MoNi4Pd", "space_group": "F-43m", "property": "orbital make-up of the electronic states", "method": {"name": "r²SCAN, with Löwdin's projections of the states", "program": "our DFT code", "known_error": "In our tests on 61 crystals, our DFT code and VASP agreed within 0.05 eV on a centre and 1 point on a share nine times in ten, but another choice of orbitals often changes a share by 10 to 60% of itself, and typically moves a centre by 0.1 eV, or by 0.3 for an early metal's d and 0.7 for a metal's p."}, "notes": ["Our DFT code projects the states on free atoms' orbitals, made orthogonal by Löwdin's method, and our own script averages over energy, so counts and shares are approximate.", "A shell's centre is the mean energy of the middle 80% of its filled states, over all its element's atoms, and its marks are the means around their 10% and 90% points. Its count includes its share of the bonds, so a formally empty shell has one too.", "Energies are from the Fermi level, and states are counted down to −12 eV, or −17 for Mo 4d. A shell may have gaps between its marks, so its centre is a mean and needn't be a level. Weight in a distant band can pull a mark far out, and the centre too.", "Densities of states are of both spins, and are converged to about 5%, except beside narrow peaks and in dips. Those at the Fermi level are averaged over about 0.1 eV, so beside a steep edge they take in its tail.", "The rest of the states lies in shells that aren't named, such as most elements' outer s, or in no orbital, as between the atoms. Most metals' empty p shells aren't projected on, so their neighbours' counts and shares take in part of that weight."], "caution": "The crystal's structure or ground state is in some doubt; see the notes after the results.", "values": {"filled_shells": {"Mo 4d": {"electrons_per_atom": 5.3, "centre_eV": -3.14, "lower_mark_eV": -5.5, "upper_mark_eV": -0.9}, "Ni 3d": {"electrons_per_atom": 8.8, "centre_eV": -2.32, "lower_mark_eV": -4.4, "upper_mark_eV": -0.7}, "Pd 4d": {"electrons_per_atom": 9.2, "centre_eV": -3.59, "lower_mark_eV": -5.4, "upper_mark_eV": -1.2}}, "states_at_the_fermi_level_per_eV_per_atom": 0.79, "mean_states_per_eV_per_atom_in_ranges_from_the_fermi_level": {"−1.5 to 0 eV": 1.69, "−0.3 to 0 eV": 0.65, "0 to 0.3 eV": 0.82, "0 to 1.5 eV": 0.9}, "shares_at_the_fermi_level_percent": {"Ni 3d": 66, "Mo 4d": 21, "Pd 4d": 4, "the rest": 8}, "states_at_the_fermi_level_per_eV_per_atom_of_its_element": {"Mo 4d": 1.02, "Ni 3d": 0.79, "Pd 4d": 0.2}}, "structure": {"cell": {"a": 6.574}, "sites": [["Mo", "4a", 0, 0, 0], ["Ni", "16e", 0.625, 0.625, 0.625], ["Pd", "4c", 0.25, 0.25, 0.25]], "relaxed_in": "r²SCAN", "starting_structure": "a calculated one from the Alexandria database"}, "ground_state": {"method": "r²SCAN", "program": "our DFT code", "energy_above_hull_meV_per_atom": 24, "magnetic_order": "ferromagnetic", "kind_of_order_is_decided_in_this_method": false}, "notes_on_the_results": {"notes": ["Within 1.5 eV of the Fermi level the density of states, per eV and atom and averaged over about 0.1 eV, is highest (2.97) at −1.05 eV. It stays above half of that from −1.48 to −0.58 eV. Within 1.5 eV of the Fermi level it is lowest (0.28) at +1.10 eV.", "The remaining notes are on the crystal's structure and ground state.", "The magnetic order is undecided, since the lowest states are too close to rank with confidence. DFT often gives a metal weak moments that the real one lacks, so this one's may not be real."]}, "run_times": {"this_property": ["Our DFT code, r²SCAN single point with density of states (6 atoms, 9×9×9 k-mesh, 17×17×17 k-mesh for the density of states, spin-polarised): 72 s on 4 vCPUs (AMD EPYC)."]}}